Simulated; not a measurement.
{"formula": "C22H12MnO8", "space_group": "P-1", "property": "lattice thermal conductivity", "of": {"temperature_K": 300}, "method": {"name": "the phonons' Boltzmann equation with three-phonon, four-phonon and isotope scattering but none by spins, and wave-like tunnelling between branches, on forces from r²SCAN+rVV10", "program": "The DFT code, phono3py 4.13 and FourPhonon 1.3, with our own scripts for the force constants", "known_error": "In our test of r²SCAN near 300 K on 7 crystals with such strongly damped phonons, it was typically a factor of 1.4 from the measured value, and mostly too low. None of those was a metal or a magnet, or held hydrogen."}, "notes": ["The conductivity is a mean over directions, for the perfect lattice as it is at 0 K, whether or not that survives to this temperature.", "The force constants were fitted to the forces in 70 randomly displaced supercells, with Born charges found by perturbation theory with PBEsol+U, on the crystal as relaxed in that, with a U of 3.9 eV on Mn.", "The forces are those of the antiferromagnetic state that was calculated, at 0 K. Heat that the spins carry is left out, and so is their scattering of phonons. That scattering would lower the lattice's part, above all where the spins are disordered. In our test at 300 K, MnF₂, MnO and MnTe, and NiO and Fe₂O₃ with a U, came out at 0.7 to 1.4 times their measured conductivities, but Cr₂O₃ at 3.4 times.", "The strongest bonds set the cubic forces' share, which says little of a loosely held atom.", "The carriers' medians are weighted by the heat that each mode carries, and that of the free path needn't be the product of the other two. These medians follow whichever modes still carry the heat, so more scattering can raise them.", "The carriers' speed along a direction is only its part that way, and the figures that name no direction are of the mean.", "Branches are counted from the lowest at each wavevector.", "The phonons' mesh has 81 wavevectors, and a listed mode's share of the heat is that of all its equivalent wavevectors together. The modes nearest Γ also stand for the longer waves that the mesh misses, so their shares, and those of the lowest frequencies, depend on the mesh. The four-phonon rates are sampled at random, so the lifetime and share of a mode that is scattered mostly that way can be far off.", "Tunnelling between branches is in the conductivity, and is left out of the shares of the heat and of the medians.", "Hydrogen's zero-point motion is large, and its effect on the force constants is left out. In our test, r²SCAN gave LiH 1.5 times its measured conductivity, and NaH 3 times a pressed pellet's.", "An element's sites are numbered in the order in which the structure lists them.", "The heat capacity and the diffusivity too are the vibrations' alone.", "Wavevectors q are in the reciprocal axes of the conventional cell.", "The remaining notes are on the crystal's structure and ground state.", "Without a U, the gap in r²SCAN+rVV10 of a compound with moments on an open d shell can be several times too narrow.", "r²SCAN+rVV10 can choose the wrong magnetic order, or give one to a crystal that really has none."], "caution": "Some of these results are doubtful; see the notes after them.", "structure": {"cell": {"a": 4.599, "b": 9.6, "c": 9.86, "alpha": 76.11, "beta": 80.51, "gamma": 79.32}, "sites": [["Mn", "1a", 0, 0, 0], ["H", "2i", 0.0697, 0.8255, 0.7488], ["H", "2i", 0.1698, 0.6371, 0.3081], ["H", "2i", 0.2987, 0.5943, 0.8848], ["H", "2i", 0.319, 0.2012, 0.6223], ["H", "2i", 0.4038, 0.4039, 0.4457], ["H", "2i", 0.4856, 0.2357, 1.0117], ["C", "2i", 0.0105, 0.7254, 0.7373], ["C", "2i", 0.0749, 0.4643, 0.7983], ["C", "2i", 0.1183, 0.5347, 0.2975], ["C", "2i", 0.1432, 0.5952, 0.813], ["C", "2i", 0.1985, 0.3259, 0.8856], ["C", "2i", 0.1925, 0.2718, 0.355], ["C", "2i", 0.2475, 0.4042, 0.3744], ["C", "2i", 0.3493, 0.1328, 0.4278], ["C", "2i", 0.4042, 0.1144, 0.5667], ["C", "2i", 0.4269, 0.0273, 0.2086], ["C", "2i", 0.4496, 0.0151, 0.3614], ["O", "2i", 0.1009, 0.2119, 0.8951], ["O", "2i", 0.2387, 0.9661, 0.1776], ["O", "2i", 0.3882, 0.9015, 0.8801], ["O", "2i", 0.4171, 0.3337, 0.9519]], "relaxed_in": "r²SCAN+rVV10", "starting_structure": "a measured one from the Crystallography Open Database"}, "values": {"conductivity_W_per_m_K": 2.1, "conductivity_by_axis_W_per_m_K": {"a": 1.8, "b": 2.2, "c": 2.1}, "principal_conductivities_W_per_m_K": [0.83, 1.8, 3.8], "isotopically_pure_conductivity_W_per_m_K": 2.1, "conductivity_in_100_nm_grains_W_per_m_K": 1.9, "conductivity_by_axis_within_one_100_nm_grain_W_per_m_K": {"a": 1.5, "b": 2.1, "c": 1.9}, "frequency_below_which_heat_is_carried_in_100_nm_grains_cm-1": {"50%": 53, "90%": 254}, "percent_of_heat_by_the_lowest_three_branches_in_100_nm_grains": 63, "lattice_thermal_diffusivity_mm2_per_s": 1.3, "isochoric_heat_capacity_MJ_per_m3_K": 1.71, "heat_carriers": {"median_free_path_nm": 14, "median_speed_km_per_s": 2.8, "median_lifetime_ps": 4.4, "percent_of_heat_capacity_that_carries_half_the_heat": 0.82}, "heat_carriers_along_the_best_direction": {"median_speed_km_per_s": 2.9, "median_lifetime_ps": 4.2, "percent_of_heat_capacity_that_carries_half_the_heat": 0.53}, "heat_carriers_along_the_worst_direction": {"median_speed_km_per_s": 1.4, "median_lifetime_ps": 5.5, "percent_of_heat_capacity_that_carries_half_the_heat": 0.48}, "frequency_below_which_heat_is_carried_cm-1": {"50%": 46, "90%": 231}, "percent_of_heat_by_frequency_cm-1": {"0 to 50": 55, "50 to 100": 21, "100 to 150": 6, "150 to 200": 4, "200 to 250": 5, "250 to 300": 4, "over 300": 4}, "percent_of_heat_by_branch": {"1": 19, "2": 30, "3": 20, "4": 3, "5": 2, "6": 2, "7 to 129": 24}, "modes_that_carry_the_most_heat": [{"branch": 3, "at": "q = (1/9, 0, 0)", "equivalent_wavevectors": 2, "frequency_cm-1": 40, "speed_km_per_s": 8.5, "lifetime_ps": 8.7, "percent_of_heat": 14.7}, {"branch": 2, "at": "q = (1/9, 0, 0)", "equivalent_wavevectors": 2, "frequency_cm-1": 27, "speed_km_per_s": 3.4, "lifetime_ps": 18, "percent_of_heat": 4.7}, {"branch": 2, "at": "q = (0, 0, 1/3)", "equivalent_wavevectors": 2, "frequency_cm-1": 46, "speed_km_per_s": 3.8, "lifetime_ps": 7.8, "percent_of_heat": 4.5}, {"branch": 1, "at": "q = (1/9, 0, 0)", "equivalent_wavevectors": 2, "frequency_cm-1": 22, "speed_km_per_s": 2.8, "lifetime_ps": 16, "percent_of_heat": 3.0}, {"branch": 2, "at": "q = (0, 1/3, 1/3)", "equivalent_wavevectors": 2, "frequency_cm-1": 44, "speed_km_per_s": 4.2, "lifetime_ps": 4.2, "percent_of_heat": 2.8}, {"branch": 2, "at": "q = (0, 1/3, 0)", "equivalent_wavevectors": 2, "frequency_cm-1": 38, "speed_km_per_s": 2.8, "lifetime_ps": 7.7, "percent_of_heat": 2.4}, {"branch": 1, "at": "q = (1/9, 0, 1/3)", "equivalent_wavevectors": 2, "frequency_cm-1": 31, "speed_km_per_s": 2.6, "lifetime_ps": 9.6, "percent_of_heat": 2.2}, {"branch": 2, "at": "q = (1/9, 1/3, 0)", "equivalent_wavevectors": 2, "frequency_cm-1": 49, "speed_km_per_s": 3.4, "lifetime_ps": 5.5, "percent_of_heat": 2.2}], "heat_capacity_weighted_anharmonic_linewidth_percent_of_frequency": 7.0, "that_linewidth_without_four_phonon_scattering_percent": 1.6, "cubic_forces_at_classical_thermal_displacements_percent_of_harmonic": 12, "four_phonon_percent_of_heat_carrying_phonons_scattering": 27, "tunnelling_percent_of_conductivity": 38}, "ground_state": {"method": "r²SCAN+rVV10", "program": "dft", "energy_above_hull_meV_per_atom": 188, "magnetic_order": "antiferromagnetic"}, "notes_on_the_results": {"notes": ["The direction of the lowest principal value lies 37° from the normal to b and c.", "The conductivity would be 39% higher without four-phonon scattering, and unchanged in the relaxation-time approximation.", "Our own correction for the longest sound waves, which phono3py's mesh samples poorly, gives 10% of the conductivity.", "The grains' walls are taken to scatter every phonon. The conductivity in grains includes 0.81 W/(m K) of tunnelling, which was calculated again with the walls' scattering added to the modes' widths. The values by axis within one grain include tunnelling.", "Tunnelling isn't calculated again for the mean values without four-phonon scattering and with one isotope of each element, but is held at 0.81 W/(m K).", "By the fitted force constants, the lowest optical mode at Γ is 69 cm⁻¹, with 52% of its kinetic energy on C and 45% on O (18% on O1 and 11% on O3); and the lowest mode of the waves that double the cell, at q = (0, 1/2, 0), is 29 cm⁻¹, with 45% of its kinetic energy on C, 34% on O (11% on O2 and 10% on O3) and 19% on Mn. Under 40 cm⁻¹ the fit can be off by tens of cm⁻¹, and can hide a weak instability. A mode can be low because its atoms are heavy, so these shares needn't show which atom is held most loosely.", "At 300 K its phonons are strongly damped. Heat then also shifts their frequencies, which is left out, and can change the value by a third or more.", "The widths and the four-phonon share may be too high, and the conductivity too low, since the crystal has stiff bonds, with phonons up to 3204 cm⁻¹, and where such bonds swing, as in a molecular ion, this method can overstate four-phonon scattering.", "In its harmonic spectrum, by frozen waves, a mode at Γ or on the zone's boundary is too soft, beside the calculation's noise, to be sure of its frequency or that it's real.", "The remaining notes are on the crystal's structure and ground state.", "Its volume ends 9% smaller than in the measured structure from which it began."]}, "run_times": {"this_property": ["Drawing of randomly displaced supercells: 24 s on 4 vCPUs (AMD EPYC).", "r²SCAN+rVV10 single point, 74 runs (spin-polarised): from 33 s (258 atoms, 4 k-points) to 8.9 min (430 atoms, 2×2×2 k-mesh) on 16 vCPUs, summing to 2.4 h.", "PBEsol+U single point, 2 runs (86 atoms, spin-polarised): 18 s (18 k-points) and 31 s (48 k-points) on 16 vCPUs (Intel Xeon).", "PBEsol+U relaxation (86 atoms, 18 k-points, spin-polarised, 13 steps): 57 s on 16 vCPUs (Intel Xeon).", "PBEsol+U single point with band energies, 3 runs (86 atoms, 48 k-points, spin-polarised): from 37 s (bands at 15 k-points) to 2.4 min (bands at 70 k-points) on 16 vCPUs (Intel Xeon), summing to 4.0 min.", "PBEsol+U DFPT permittivity and Born charges with their ground state (86 atoms, 18 k-points, further k-points of its own for the field's response, spin-polarised): 4.5 min on 16 vCPUs (Intel Xeon).", "phono3py and FourPhonon, phonon Boltzmann transport with three-phonon scattering and randomly sampled four-phonon processes, after a fit of force constants to given forces (43 atoms, 81 three-phonon q-points): 75 min on 16 vCPUs (Intel Xeon).", "Together these used 62 vCPU-hours."]}}